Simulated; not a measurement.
{"step": "Zn(C2H5)(dmap)* → Zn(C2H5)* + dmap*", "abbreviations": {"dmap": "1-dimethylamino-2-propoxide, C5H12NO"}, "face": "Cu(111)", "about": "Part of a network of reactions for the thermal atomic layer deposition of Cu on itself. The slab was cut from the crystal at rev-vdW-DF2's lattice (a = 3.608 Å), and is 6.2 Å thick, with its lowest 50% of atoms held. In rev-vdW-DF2's tests of this slab with Cl, CO and an adatom, a finer k-mesh than the energies' moved an energy of adsorption by up to 0.02 eV (1.4%), a wider cell (where the site was the same) by 0.03 eV (2.2%), and more held layers by 0.04 eV (3.0%), where the percentages are of those energies' mean size.", "method": "Plane-wave PAW DFT in our DFT code. rev-vdW-DF2 made the structures and vibrations, from starts that learned potentials proposed, and r²SCAN+rVV10, optB88-vdW and RPBE are single points on those structures. optB88-vdW is close kin to rev-vdW-DF2, so their agreement shows little, and RPBE has no dispersion, so it binds large fragments too weakly. A star marks what is adsorbed. Each fragment is alone in its cell on a clean face, where a film that grows is crowded and rough. Energies are electronic, with no zero-point energy unless they say so. The slab is Cu100, with its lowest 50 atoms held, in a cell of 1.41 nm² by 25 Å, with a dipole correction. Its k-mesh is 2×2 shifted for structures and 3×3 shifted for energies, which are extrapolated from a Gaussian smearing of 0.2 eV. Each energy had a search for lower electronic states. rev-vdW-DF2's also tested for a magnet, and the other methods have spin only where it found one. Wavenumbers are with the slab held still, so by the reduced mass the stretch of a bond to one of its atoms is too low, by up to about half where that atom is much the lighter. Reactants and products are each at their lowest found, and apart, from runs that aren't among those timed here. Free molecules and solids were relaxed in rev-vdW-DF2 too, in cells and meshes of their own, and each method has one cutoff for them and the slab. Atoms count as bonded within 1.22 times the sum of their covalent radii plus 0.1 Å, and hollows of different stacking aren't told apart.", "search": "The learned potential PET-MAD began 32 scans, and refined the lowest, which it also tried at 24 other places. Another learned potential climbed from 32 copies of the lowest tops. DFT tried 2 of the lowest paths, and a lower one may exist. Moves between sites and conformers are taken to be faster than the step. One calculator jumped between all these structures, which is the likely cause of any warning on its trajectory's energy.", "known_errors": ["Against 15 barriers of small molecules on Ru, Rh, Ir and NiAl, derived from measurements (three are those of functionals that match molecular beams, one of them RPBE), the mean absolute error was 0.41 eV (46% of the mean size) in rev-vdW-DF2, 0.50 (55%) in r²SCAN+rVV10, 0.35 (39%) in optB88-vdW and 0.16 (18%) in RPBE. On average rev-vdW-DF2 put the 7 from the gas 0.56 eV (77%) too low, the 5 splittings on the surface 0.29 eV (31%) too low and the 3 recombinations 0.28 eV (22%) too high. In rev-vdW-DF2, 29 differences between them of over 0.2 eV (0.87 on average) were 58% off, and 86% had the right sign. So rev-vdW-DF2 missed our pass mark (0.2 eV and 25%, with differences under 50% off and 85% right in sign). RPBE met it. Trends between faces are barely tested. No measured case had a halogen, a precursor or a large ligand, or was on Mo or a silicide.", "In all 26 whole reactions that were checked against tabulated enthalpies (of metal halides, carbonyls and RuO₄), all four methods put the way from the gaseous precursor to the film too far uphill, by a mean 1.6 to 1.9 eV a molecule (47% to 57% of the mean size). Their spread doesn't show this error, and how it's shared among the steps is unknown.", "A random 162 steps were searched again on PET-MAD alone, about three times as hard and from another seed. In rev-vdW-DF2 its top was over 0.1 eV lower (about 14% of a typical barrier) in 24, and that much higher in 11. Only 10 of the lower ones were converged saddles that lead to the products, and those were at most 0.5 eV lower.", "As a test of the program alone, VASP made r²SCAN+rVV10 single points on the same structures for 1099 steps of smaller fragments without spin. Its barriers differed from our DFT code's by a mean 0.004 eV (0.6% of their mean size), and by at most 0.03."], "outcome": "The top is a saddle that was converged on DFT's forces, with a negative curvature along its mode. DFT relaxations from its two sides gave the structures before and after it. Those could stop at 0.05 eV/Å, so either may be a shelf and no true minimum. It's the highest point of a path of several stages, not all of which DFT followed. The Zn–N distance is already 2.41 Å in the minimum before this saddle, which is past what counts as a bond. DFT also followed that first stretch, and its top lies 0.07 eV lower in rev-vdW-DF2, though that is no converged saddle.", "top_above_the_reactants_eV": {"rev-vdW-DF2": 0.27, "r²SCAN+rVV10": 0.19, "optB88-vdW": 0.27, "RPBE": 0.31, "range": "0.12 eV, 46% of their mean size (0.08 eV without RPBE)"}, "top_above_the_free_molecule_eV": {"rev-vdW-DF2": -1.24, "r²SCAN+rVV10": -1.79, "optB88-vdW": -1.41, "RPBE": 0.46, "range": "2.25 eV, 184% of their mean size (0.55 eV without RPBE)", "signs": "differ, but only by RPBE's"}, "reaction_energy_eV": {"rev-vdW-DF2": -0.21, "r²SCAN+rVV10": -0.34, "optB88-vdW": -0.17, "RPBE": -0.08, "range": "0.26 eV, 130% of their mean size (0.17 eV without RPBE)", "signs": "agree"}, "rates": {"about": "By transition-state theory, at kT/h over the highest in free energy of the top and the two sides, with no tunnelling, diffusion or count of equivalent paths. Where two fragments meet, a constant is per site, and is to be multiplied by both coverages. The adsorbate's atoms vibrate harmonically on a rigid slab, with imaginary modes and those under 50 cm⁻¹ raised to that, which understates the entropy of what is loosely bound.", "°C": [200, 300, 400], "forward": {"rev-vdW-DF2_zero_point_change_to_the_top_eV": -0.01, "rev-vdW-DF2_prefactor_over_the_top_at_300_°C_per_s": "2.4e+12", "log10_rate_constant_per_s": {"rev-vdW-DF2": [9.6, 10.1, 10.5], "r²SCAN+rVV10": [10.4, 10.8, 11.0], "optB88-vdW": [9.5, 10.1, 10.4], "RPBE": [9.2, 9.8, 10.2], "range": [1.2, 1.0, 0.8], "range_without_RPBE": [0.9, 0.7, 0.6]}}, "backward": {"rev-vdW-DF2_zero_point_change_to_the_top_eV": -0.03, "rev-vdW-DF2_prefactor_over_the_top_at_300_°C_per_s": "1.8e+12", "log10_rate_constant_per_s": {"rev-vdW-DF2": [7.5, 8.3, 8.9], "r²SCAN+rVV10": [6.9, 7.8, 8.5], "optB88-vdW": [7.8, 8.6, 9.2], "RPBE": [8.4, 9.1, 9.6], "range": [1.5, 1.3, 1.1], "range_without_RPBE": [0.9, 0.8, 0.7]}}, "from_the_gas": {"about": "Of an ideal gas that is trapped at every collision, and then either leaves or takes this step, on 15 sites a nm².", "collisions_per_site_and_s_at_10_Pa": [5800.0, 5200.0, 4800.0], "log10_chance_per_collision": {"rev-vdW-DF2": [0.0, 0.0, 0.0], "r²SCAN+rVV10": [0.0, 0.0, 0.0], "optB88-vdW": [0.0, 0.0, 0.0], "RPBE": [-10.9, -9.9, -9.2], "range": [10.9, 9.9, 9.2], "range_without_RPBE": [0.0, 0.0, 0.0]}}}, "in_rev-vdW-DF2": {"apart": {"Zn(C2H5)(dmap)*": "Zn to 3 Cu; O to 1 Cu", "Zn(C2H5)*": "Zn to 3 Cu", "dmap*": "O to 3 Cu; N to 1 Cu"}, "along_the_path": {"before": {"eV_against_the_top_on_the_structures_mesh": -0.06, "parting_Zn1–N19_Å": 2.41, "bonded": "Zn to 3 Cu; O to 3 Cu"}, "top": {"eV_against_the_top_on_the_structures_mesh": 0.0, "parting_Zn1–N19_Å": 3.06, "bonded": "Zn to 3 Cu; O to 3 Cu"}, "after": {"eV_against_the_top_on_the_structures_mesh": -0.37, "parting_Zn1–N19_Å": 4.32, "bonded": "Zn to 3 Cu; O to 3 Cu"}}, "at_the_top": {"bonds_to_the_slab_Å": {"Zn1–Cu(s)": [2.51, 2.51, 2.55], "O15–Cu(s)": [2.03, 2.05, 2.07]}, "own_bonds_Å": {"Zn1–C2": 2.0, "C2–C5": 1.52, "C9–C13": 1.52, "C13–O15": 1.44, "C13–C16": 1.53, "C16–N19": 1.47, "N19–C20": 1.47, "N19–C24": 1.46}, "bader_charge_e": -0.36, "bader_charges_e": {"Zn1": 0.51, "C2": -0.26, "C5": 0.03, "C9": 0.01, "C13": 0.49, "O15": -1.07, "C16": 0.33, "N19": -0.95, "C20": 0.32, "C24": 0.32}, "work_function_eV": {"clean": 5.04, "with_it": 4.24}, "d_band_centre_of_the_bonded_atoms_when_clean_eV": -2.45, "largest_move_of_a_slab_atom_Å": 0.14, "wavenumbers_cm-1": "36i 32 43 50 57 66 90 102 108 141 147 161 167 214 216 227 230 263 274 297 344 381 407 457 476 502 532 598 813 834 894 899 911 918 989 1014 1027 1032 1071 1078 1106 1114 1135 1176 1213 1245 1256 1294 1319 1345 1352 1359 1381 1400 1410 1418 1419 1426 1426 1429 1435 1437 1446 1455 2806 2826 2842 2892 2899 2917 2928 2929 2941 2953 2956 2982 2983 2987 2991 3004 3066", "structure_Å": "Zn1 0.00 0.00 2.04; C2 -0.49 -0.95 3.73; H3 -1.15 -0.28 4.29; H4 0.43 -1.09 4.32; C5 -1.16 -2.29 3.44; H6 -2.07 -2.18 2.84; H7 -1.44 -2.81 4.38; H8 -0.49 -2.97 2.89; C9 5.19 -0.20 3.19; H10 6.09 -0.17 2.56; H11 4.71 -1.19 3.06; H12 5.50 -0.10 4.24; C13 4.22 0.91 2.79; H14 4.75 1.88 2.90; O15 3.86 0.77 1.41; C16 3.01 0.90 3.73; H17 2.55 -0.10 3.72; H18 3.42 1.07 4.75; N19 1.96 1.88 3.44; C20 1.03 1.97 4.57; H21 1.52 2.43 5.46; H22 0.17 2.59 4.29; H23 0.68 0.97 4.85; C24 2.49 3.22 3.17; H25 3.13 3.22 2.28; H26 3.07 3.62 4.03; H27 1.65 3.91 2.98; Cu(s) 1.21 -0.73 -0.03; Cu(s) -0.06 1.50 0.03; Cu(s) -1.32 -0.70 -0.02; Cu(s) 3.79 -0.80 0.09; Cu(s) 2.44 1.54 0.11; Cu(s) 5.13 1.54 0.01"}}, "notes": ["Whatever has over nine atoms other than H is in a wider cell than the rest. Each energy is taken against its own cell's clean slab.", "In RPBE the reactant lies above the free molecule at this structure, so that method's rates here mean little.", "No barrier was sought between the gas and its adsorbed state."], "run_times": ["a search for a fragment's poses with the learned potential PET-MAD (127 atoms): 1,073 s on 16 vCPUs (AMD EPYC).", "a search for a step's saddles with the learned potential PET-MAD (127 atoms): 2,810 s on 16 vCPUs (AMD EPYC).", "rev-vdW-DF2 search for a saddle and its ends in our DFT code, with the learned potential PET-MAD choosing the steps, 3 runs (127 atoms): 796 to 7,573 s each on 16 vCPUs (Intel Xeon).", "rev-vdW-DF2 relaxation of a slab in our DFT code (100 atoms): 52 s on 16 vCPUs (AMD EPYC).", "rev-vdW-DF2 single point on a slab in our DFT code, with a search for lower electronic states, 3 runs (100 to 127 atoms): 39 to 812 s each on 16 vCPUs (AMD EPYC, Intel Xeon).", "r²SCAN+rVV10 single point on a slab in our DFT code, with a search for lower electronic states, 2 runs (100 to 127 atoms): 264 to 477 s each on 16 vCPUs (AMD EPYC, Intel Xeon).", "optB88-vdW single point on a slab in our DFT code, with a search for lower electronic states, 2 runs (100 to 127 atoms): 194 to 425 s each on 16 vCPUs (Intel Xeon).", "RPBE single point on a slab in our DFT code, with a search for lower electronic states, 2 runs (100 to 127 atoms): 108 to 118 s each on 16 vCPUs (AMD EPYC, Intel Xeon).", "searches for saddles and their ends with a learned potential, and not DFT (127 atoms): 30 s on one shared H100.", "rev-vdW-DF2 force constants of an adsorbate by finite differences in our DFT code, 5 runs (127 atoms): 794 to 4,779 s each on 16 vCPUs (AMD EPYC, Intel Xeon)."]}